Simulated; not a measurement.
{"formula": "Y2Rh3IrSi4", "space_group": "P-4m2", "property": "optical response and colour of a metal", "method": {"name": "r²SCAN", "program": "dft", "known_error": "In our tests on 21 metals, its reflectance near 633 nm missed the measured one by 4 percentage points in the median, but by 19 to 28 in copper, TiN and AuAl₂, and in an earlier test by 38 in VN."}, "notes": ["The spectrum is that of independent particles, without local fields or spin–orbit coupling. The free electrons' damping isn't calculated, but taken as 0.1 eV. The transitions between bands are smeared by 0.1 eV, and their lifetimes, which would smooth peaks and dips, are left out.", "A reflectance is a flat surface's at normal incidence, and the colour is that of its mirror reflection in daylight. They and ε are means over polarisations. The film is free-standing and has that mean ε, and the sunlight is AM1.5G. The sphere is far smaller than the wavelength, and a value for a range is a mean over photon energy.", "The lowest plasmon is taken as the first energy at which ε₁ rises through zero with an ε₂ under 2, or under 5 if that zero is sharp. The strongest peak of energy loss can lie far higher. Over 8 eV ε₁ often grazes zero, so the plasmon can be many eV wide, and another zero could have counted. Its energy hasn't been tested against measurement."], "structure": {"cell": {"a": 4.046, "c": 9.946}, "sites": [["Y", "2g", 0, 0.5, 0.2504], ["Rh", "1a", 0, 0, 0], ["Rh", "1b", 0.5, 0.5, 0], ["Rh", "1c", 0.5, 0.5, 0.5], ["Ir", "1d", 0, 0, 0.5], ["Si", "2g", 0, 0.5, 0.6278], ["Si", "2g", 0, 0.5, 0.873]], "relaxed_in": "r²SCAN", "starting_structure": "a guess, made by putting other elements into another crystal's structure, and relaxing or resizing it with learned potentials"}, "values": {"unscreened_plasma_energy_of_free_electrons_eV": 3.9, "least_unscreened_plasma_energy_over_polarisations_eV": 3.63, "polarisation_of_plasmon_and_onset": "along c", "interband_onset_eV": null, "reflectance_percent": {"450 nm": 40, "550 nm": 52, "633 nm": 55, "650 nm": 56}, "permittivity_at_633_nm": {"ε1": -0.99, "ε2": 17}, "interband_ε2": {"0.5 eV": 39, "0.75 eV": 35, "1 eV": 34, "1.25 eV": 23, "1.5 eV": 20, "2 eV": 16, "3 eV": 10, "5 eV": 7.6}, "plasmonic_quality_−ε1/ε2_at_633_nm": 0.06, "colour_CIELAB": {"L*": 77, "a*": -4, "b*": 10, "C*": 11}, "sunlight_absorbed_by_an_opaque_piece_percent": 43, "daylight_through_a_10_nm_film_percent": 29, "absorption_of_a_small_sphere_in_water_um2_per_um3": {"400 to 700 nm": 21, "700 to 1350 nm": 5.0}, "mean_interband_ε2_from_800_to_2500_nm": 30}, "ground_state": {"method": "r²SCAN", "program": "dft", "energy_above_hull_meV_per_atom": 0, "magnetic_order": "none"}, "notes_on_the_results": {"notes": ["The free electrons' plasma energy is 3.90 eV (3.6 across c and 4.4 along c). The plasmon is given for light polarised along c, where the crystal conducts best. That polarisation's ε₁ first rises through zero at 2.76 eV, but with an ε₂ of 4.3 that is too damped to count as a plasmon. With such a loss a zero counts only if its width is under a fifth of its energy, and this one's width is 0.56 eV. The lowest zero that is sharp, or has little loss, is the plasmon at 17.43 eV.", "For light polarised along c, the ε₂ of the transitions between bands is already over 1 at 0.3 eV, the lowest energy that is looked at, so no onset is given. A clear window, in which it stays under 1 just above the plasmon, is looked for only where the plasmon lies under 5 eV.", "At 633 nm, by axis, ε is 1.8 + 20i across c and −6.5 + 9.9i along c. Depending on the polarisation, it reflects 52% across c and 60% along c, a contrast of 7 points by the unrounded values.", "Between 0.5 and 5 eV, a small sphere of it in water absorbs with its most prominent peak at 2.62 eV, where its cross-section for each volume is 33 μm² per μm³ and ε is −2.5 + 4.4i for the polarisation that absorbs most. By 5 eV that cross-section has risen further, to 51. The sphere's plasmon needs ε₁ near −3.5 and a small ε₂.", "From 0.70 eV to 2.43 eV, ε₁ is negative for one polarisation and positive for another, and that is the widest of several such stretches. But to count as hyperbolic it has to be larger in size than ε₂ in both, and no such range is 0.05 eV wide. Within that stretch it comes nearest at 0.92 eV, where ε is 11 + 27i across c and −39 + 56i along c."]}, "run_times": {"this_property": ["r²SCAN single point with independent-particle optics (10 atoms, 384 k-points, 79 empty bands): 35 min on 4 vCPUs (AMD EPYC)."]}}